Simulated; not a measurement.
{"formula": "La6FeSn2", "space_group": "Fm-3m", "property": "Mössbauer parameters", "of": {"nucleus": "57Fe"}, "method": {"name": "r²SCAN", "program": "dft", "known_error": "In our tests its isomer shifts missed 37 measured ones by 0.07 mm/s on average, and its splittings were typically a quarter off, but far more in FeSi, FeP and FeSe and where d orbitals are nearly degenerate."}, "notes": ["The parameters are for atoms at rest. Velocities are for the γ ray of 14.41 keV.", "The isomer shift is against α-iron, at room temperature, from the density at the nucleus by a straight line that is fitted to the measured shifts of 37 sites.", "The values leave out spin–orbit coupling.", "The remaining notes are on the crystal's structure and ground state.", "r²SCAN puts the magnetic metals Cr, Fe and Co too low in energy beside many of their compounds, so one that has been made can seem unstable, most of all where that element is among its competing phases."], "structure": {"cell": {"a": 10.358}, "sites": [["La", "24e", 0.2511, 0, 0], ["Fe", "4a", 0, 0, 0], ["Sn", "8c", 0.25, 0.25, 0.25]], "relaxed_in": "r²SCAN", "starting_structure": "a calculated one from the Alexandria database"}, "values": {"sites": {"Fe": {"isomer_shift_mm_per_s": -0.66, "quadrupole_splitting_mm_per_s": 0}}}, "ground_state": {"method": "r²SCAN", "program": "dft", "energy_above_hull_meV_per_atom": 30, "magnetic_order": "none"}, "notes_on_the_results": {"notes": ["By Löwdin's projections, Fe's d orbitals hold 7.01 electrons. These counts move charge from anions to cations, so they compare only between sites with like neighbours, and to about 0.03 electron."]}, "run_times": {"this_property": ["r²SCAN single point with electric field gradients, 2 runs (9 atoms): 25 s (9×9×9 k-mesh) and 33 s (11×11×11 k-mesh) on 4 vCPUs (AMD EPYC).", "r²SCAN single point (9 atoms, 7×7×7 k-mesh): 17 s on 4 vCPUs (AMD EPYC).", "Together these used 5.0 vCPU-minutes."]}}